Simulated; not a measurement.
{"what": "Modifying a surface, as before an etch: O replaced by 2 F, on a rearranged form of bare anatase TiO₂(001)", "coverage": "4 exchanges in the cell, which is 3.1 per nm², or 4/9 for each (1×1) cell of the unreconstructed face", "series": "The coverage changes, through 1, 2, 4, 7, 9 and 14 in the cell.", "method": "Plane-wave PAW DFT in our DFT code, with a smooth cutoff centred on 570 eV, a Γ-centred 2×2 mesh, a dipole correction, and Gaussian smearing of 0.02 eV, extrapolated to zero. Slabs and gases were relaxed in r²SCAN+rVV10. RPBE, rev-vdW-DF2 and HSE06 are single points on the r²SCAN+rVV10 structures and lattice, and of those only rev-vdW-DF2 has dispersion. The cell keeps the untreated lattice, so a modified layer can be strained. Energies have no zero-point, thermal or spin–orbit terms, and none is a barrier. Each slab's energy had a search for lower electronic states, spin-polarised ones included (a lighter one in HSE06). Each gas is the lowest of a few shapes, in each functional's own lowest spin, which needn't be the measured ground state.", "starting_surface": "Ti₃₆O₇₂, over 128.3 Å². The slab was cut from the bulk crystal, with 4 trilayers, of which the lowest 2 are held. Its back is bare and relaxed. This slab is the plain cut, which leaves out any reconstruction of the real clean face. An adsorbate can open its strained Ti–O–Ti bridges. All that, and any count in its name, describes the surface as it was first made. A further search with nothing added, on learned potentials and then in DFT, found a rearranged form, which is the start here. Its energy against the first, in eV a cell, is -0.79 in r²SCAN+rVV10, -2.06 in RPBE and -0.95 in rev-vdW-DF2. Back bonds broken: 8 Ti–O. New ones: 3 Ti–O. Atoms other than H, N, O, S and halogens that lie over 1.2 Å from the first places that they best match: 2 Ti (up to 2.6 Å). Its top, from which heights count, lies 1.7 Å above the first form's. A real surface needn't have this form.", "search": "Basin hopping with short anneals, on the learned potentials PET-MAD-XS and PET-MAD-S (1.6), which have no spin, tried 7,851 structures, with the added atoms on the surface, in its bonds and beneath it. From the lowest, 200 more were tried on another learned potential. The lowest from a search that began on the surface as it was first made was a start and a candidate too. The lowest structures from other starting surfaces, at a neighbouring coverage (after a further search) and with other added elements were also tried here, first on a learned potential. The surface's own atoms could move, but none was added or lost beyond the exchange, which fixes only the net composition. A structure didn't count if a molecule had come off, if two like added atoms had bonded, if one lay among the held atoms, or if it stood over 6 Å above the starting top. DFT calculated 20 of them and relaxed 13, with PET-MAD-S choosing the optimiser's steps. The lowest in this cell needn't be the real surface's form, nor one that it can reach.", "known_errors": "This surface's values haven't been checked against measurements. On elemental metals, r²SCAN+rVV10 overbound 14 measured adatoms by a mean 12% of their bonds (0.41 eV), and RPBE erred by 5%. Against nine measured enthalpies of reactions among main-group gases, the bare electronic energies were off by a mean 2% (0.16 eV) in r²SCAN+rVV10, 8% in RPBE, 5% in rev-vdW-DF2 and 2% in HSE06. Against four of tungsten's fluorides, which also lack spin–orbit coupling, r²SCAN+rVV10 overbound by a mean 7% (0.9 eV). Removal energies haven't been checked against measurements, and aren't etch rates. They can jump by several eV between coverages, with how well the hole heals. Of about 1,600 whose remaining atoms another calculation also reached, a fifth were over 10% lower with the rest in its lowest known form. RPBE's removal energies can be far below the others'. In one test each on Si, TiN and HfO₂, relaxing the slabs in RPBE at its own volume raised them by 1, 5 and 19% (up to 0.65 eV), which closed under a fifth of that difference. A second search, twice as hard and from another seed, ended over 0.05 eV a cell above or below the first in 3 of 78 plain overlayers, and in 33 of 76 rebuilt layers. Those 33 differed by a median 3% of the mean reaction energy (0.04 eV), and four by over 10%. On the same structures and one k-point, VASP differed from our DFT code by a mean 0.7% in both 173 reaction energies (0.01 eV) and 100 removal energies (0.03 eV). Lower structures can still have been missed. A rebuilt layer's shift of levels depends on the structure that its search ended in, which all the methods share. In 76 such layers a second search moved it by a mean 22% (0.24 eV) in r²SCAN+rVV10, and by up to 2 eV, with a change of sign. It moved 78 plain overlayers' shifts by a mean 4%, and seven of those by 0.05 to 0.5 eV.", "lowest_structure_in_r²SCAN+rVV10": "Back bonds broken in the cell, besides those of the atoms that were exchanged: 1. Added atoms that lie beneath a neighbour: 0. Atoms other than H, N, O, S and halogens that lie over 1.2 Å from the starting places that they best match: 2 Ti (up to 2.6 Å). New bonds among the surface's own atoms: 6 Ti–O. These changes count from the rearranged start. Of the back bonds of the surface as it was first made it breaks fewer (none), so some may only undo that rearrangement.", "reaction_energies_eV (negative is downhill)": [{"reaction": "O(surface) + 2 HF(g) → 2 F(surface) + H₂O(g)", "mean_from_the_starting_surface": {"r²SCAN+rVV10": -2.3, "RPBE": -1.5, "rev-vdW-DF2": -1.98, "HSE06": -1.98}, "methods_on_its_sign": "they agree", "mean_from_2_to_4_in_the_cell": {"r²SCAN+rVV10": -2.0, "RPBE": -1.34, "rev-vdW-DF2": -1.73, "HSE06": -1.7}}, {"reaction": "O(surface) + F₂(g) → 2 F(surface) + 1/2 O₂(g)", "mean_from_the_starting_surface": {"r²SCAN+rVV10": -5.44, "RPBE": -4.54, "rev-vdW-DF2": -4.98, "HSE06": -5.18}, "methods_on_its_sign": "they agree"}], "taking_off_an_atom": {"about": "The energy to take one atom of the surface into the gas, alone or with ligands from within 5 Å. PET-MAD-S ranked up to 12 unlike atoms that have enough within that reach, mostly with only their own and the nearest others, and DFT relaxed what the easiest of those left behind. That had no further search, so each value is an upper bound on its reaction's energy in this cell. A lone atom was taken from a modified site. Bonds and moves are net changes, since a like atom can drop into the hole. Only these products were tried.", "from_this_surface": [{"leaves_as": "TiF₄(g)", "its_unpaired_electrons_in_r²SCAN+rVV10": 0, "energy_eV": {"r²SCAN+rVV10": 5.21, "RPBE": 2.72, "rev-vdW-DF2": 4.39, "HSE06": 4.28}, "methods_on_the_sign": "they agree", "bonds_cut": {"Ti–O": 3, "Ti–F": 3}, "its_ligands": "It had 3 of its 4 ligands, and took 1 from other atoms.", "atoms_tried": 9, "largest_move_of_the_rest_Å": 0.38}]}, "the_modified_layer": {"about": "All in r²SCAN+rVV10, as means over each group. For the surface's own atoms, two numbers are the values before and after the modification. Bonds are judged by distance. A back bond joins two of the starting surface's atoms, other than H and terminal groups, and counts as broken once it's 25% longer or another atom has gone into it. ICOHP (more negative for a stronger covalent bond, and not a bond energy) and the bond order ICOBI come from our DFT code's own, still provisional projection, and compare only between bonds of the same elements. Bader's charges are left out where their basins are in doubt. Löwdin's depend on the projection, and show only trends.", "added_atoms": [{"atoms": "6 F, bonded to 1 Ti", "height_over_those_Å": 1.55, "Bader_charge_e": -0.59, "Löwdin_charge_e": -0.37, "F–Ti": {"length_Å": 1.751, "ICOHP_eV": -6.44, "ICOBI": 0.95}}, {"atoms": "2 F, bonded to 2 Ti", "height_over_those_Å": 0.08, "Bader_charge_e": -0.73, "Löwdin_charge_e": -0.48, "F–Ti": {"length_Å": 1.992, "range_Å": [1.87, 2.12], "ICOHP_eV": -3.26, "ICOBI": 0.39}}], "lowest_and_highest_added_atom_over_the_starting_top_Å": [-2.37, -0.37], "mean_distance_to_the_nearest_like_added_atom_Å": {"F": 2.59}, "the_surface's_atoms": [{"atoms": "5 Ti, bonded to 1 F of the added atoms", "rise_Å": -0.47, "Bader_charge_e": [2.28, 2.34], "change_of_Löwdin_charge_e": 0.05, "back_bonds_an_atom": {"before": 4.4, "kept": 3.2, "broken": 0.2, "lost_in_the_exchange": 1.0, "new": {"O": 0.8}}, "kept_back_bonds": {"to": "O", "length_Å": [1.918, 1.912], "ICOHP_eV": [-4.85, -4.75], "ICOBI": [0.776, 0.735]}}, {"atoms": "1 Ti, bonded to 2 F of the added atoms", "rise_Å": 0.13, "Bader_charge_e": [2.32, 2.41], "change_of_Löwdin_charge_e": 0.08, "back_bonds_an_atom": {"before": 5.0, "kept": 4.0, "lost_in_the_exchange": 1.0}, "kept_back_bonds": {"to": "O", "length_Å": [1.919, 1.962], "ICOHP_eV": [-4.52, -4.18], "ICOBI": [0.683, 0.627]}}, {"atoms": "1 Ti, bonded to 3 F of the added atoms", "rise_Å": 0.1, "Bader_charge_e": [2.32, 2.45], "change_of_Löwdin_charge_e": 0.13, "back_bonds_an_atom": {"before": 5.0, "kept": 3.0, "lost_in_the_exchange": 2.0}, "kept_back_bonds": {"to": "O", "length_Å": [1.936, 1.983], "ICOHP_eV": [-4.21, -3.82], "ICOBI": [0.624, 0.575]}}], "broken_back_bonds_in_the_cell": 1}, "levels_eV": {"about": "The edges are the highest filled and lowest empty levels on the mesh, from the vacuum over the top face. The whole slab's are often states of its untreated back, so the upper half's take only levels with a third or more of their weight above about the starting slab's middle, and can jump by 1 eV or more as a level crosses that share. They are a thin slab's, which may be surface states, and aren't the bulk's ionisation energy or electron affinity.", "edges": {"r²SCAN+rVV10": {"before": {"whole_slab": [-7.1, -4.71], "upper_half": [-7.31, -4.43]}, "after": {"whole_slab": [-8.39, -6.07], "upper_half": [-8.89, -6.07]}}, "HSE06": {"before": {"whole_slab": [-7.83, -4.29], "upper_half": [-8.03, -4.0]}, "after": {"whole_slab": [-9.2, -5.75], "upper_half": [-9.71, -5.75]}}}, "rise_of_the_vacuum_level_over_the_held_atoms'_potential": {"r²SCAN+rVV10": 1.28, "RPBE": 1.22, "rev-vdW-DF2": 1.2, "HSE06": 1.37}}, "other_structures": {"others_that_r²SCAN+rVV10_relaxed_to_within_0.01_to_0.2_eV_a_cell": 6, "some_with_other_sites_or_bonds (which needn't be the next lowest)": [{"r²SCAN+rVV10_energy_above_this_one_eV_a_cell": 0.92, "added_atoms": "6 F bonded to 1 Ti; 1 F bonded to 2 Ti; 1 F bonded to 3 Ti. Broken bonds of the surface's own: 0. New ones: 4."}]}, "structure": {"about": "Relaxed in r²SCAN+rVV10, in Cartesian Å, and without its 54 deepest atoms.", "cell": [[11.325, 0.0, 0.0], [0.0, 11.325, 0.0], [0.0, 0.0, 28.0]], "added": ["F 11.28 9.60 11.47", "F 0.02 1.61 11.45", "F 3.74 6.18 11.23", "F 7.50 2.45 11.17", "F 7.61 5.06 11.16", "F 3.80 8.79 11.14", "F 0.05 7.45 10.01", "F 11.30 11.30 9.48"], "others": ["O 7.49 7.72 10.23", "O 7.61 11.12 10.21", "O 3.72 0.15 10.21", "O 3.81 3.58 10.18", "O 11.28 3.88 10.01", "Ti 11.29 2.08 9.76", "Ti 0.01 9.45 9.73", "Ti 3.80 5.28 9.73", "Ti 7.52 6.03 9.72", "Ti 7.57 1.49 9.71", "Ti 3.75 9.78 9.70", "Ti 7.54 9.42 9.51", "Ti 3.77 1.86 9.50", "Ti 0.00 5.58 9.44", "O 5.65 5.67 9.28", "O 1.87 9.42 9.27", "O 9.42 1.88 9.27", "O 1.92 5.65 9.24", "O 9.42 5.78 9.24", "O 9.48 9.34 9.23", "O 5.69 1.79 9.23", "O 1.84 1.92 9.23", "O 5.62 9.49 9.23", "O 7.52 5.71 7.71", "O 3.74 9.48 7.70", "O 3.80 5.51 7.70", "O 7.56 1.73 7.69", "O 7.54 9.39 7.65", "O 3.77 1.84 7.65", "O 11.29 1.98 7.63", "O 0.02 9.28 7.63", "O 11.32 5.56 7.62", "Ti 9.44 1.85 7.28", "Ti 5.66 5.62 7.28", "Ti 1.79 1.85 7.27", "Ti 5.73 1.84 7.27", "Ti 1.87 9.39 7.27", "Ti 5.58 9.40 7.27", "Ti 9.34 5.62 7.26", "Ti 9.52 9.39 7.26", "Ti 1.98 5.62 7.26", "O 5.73 3.73 6.87", "O 5.59 7.51 6.87", "O 9.50 11.28 6.87", "O 1.82 11.29 6.87", "O 9.33 3.75 6.87", "O 1.96 7.50 6.86", "O 5.65 11.28 6.85", "O 1.91 3.74 6.85", "O 9.42 7.50 6.84"]}, "beyond_DFT": {"method": "The RPA is exact exchange and the random-phase approximation's correlation on PBEsol's orbitals, in our DFT code, as single points without spin on the r²SCAN+rVV10 structures, and rSE adds renormalised single excitations. The slabs have one shifted k-point, or 2×2 where that needed a large correction, and 10 Å or more of vacuum, and the response a cutoff of 200 eV, with our DFT code's own corrections for the mesh and that cutoff. A 2×2 mesh moved three such energies by at most 2%, and six with large corrections by 1 to 22% (about 0.02 eV at most). 400 eV moved three on Si(100) by about 1%. These values haven't been checked against measurements.", "k_mesh": "1×1", "reaction": "O(surface) + 2 HF(g) → 2 F(surface) + H₂O(g)", "mean_from_the_starting_surface_eV": {"RPA": -1.91, "RPA+rSE": -2.41}, "doubts": ["rSE may overbind on a metal with an empty d shell: against 13 measured adsorptions on TiO₂ it did so by a mean 29% (0.23 eV), where the plain RPA erred by 8%."]}, "run_times": ["r²SCAN+rVV10 relaxation of the starting surface in our DFT code, with other functionals' single points, 2 runs (108 atoms): 575 to 1,186 s each on 16 vCPUs (AMD EPYC, AMD EPYC 9755).", "r²SCAN+rVV10 relaxations of a gas in our DFT code, with other functionals' single points, 5 runs (2 to 5 atoms): 143 to 1,851 s each on 8 vCPUs (AMD EPYC).", "relaxations with the treatment undone, on the learned potential PET-MAD-S (1.6): 269 s on 16 vCPUs (AMD EPYC 9755).", "HSE06 single points in our DFT code, from r²SCAN+rVV10's states, 2 runs (108 to 112 atoms): 47 to 78 s each on one H100.", "basin hopping on the learned potentials PET-MAD-XS and PET-MAD-S (1.6), 3 runs (112 atoms): 2,070 to 2,524 s each on 16 vCPUs (AMD EPYC, Intel Xeon).", "random changes to structures, with no calculation: 11 s on 4 vCPUs (AMD EPYC).", "relaxations with a learned potential, and not DFT, 6 runs (112 atoms): 2 to 20 s each on one shared H100.", "r²SCAN+rVV10 relaxations of a coverage's candidates in our DFT code, with other functionals' single points (112 atoms): 3,266 s on 16 vCPUs (Intel Xeon 6975P-C).", "r²SCAN+rVV10 relaxations of the surfaces that products leave behind, in our DFT code, with other functionals' single points (107 atoms): 1,203 s on 16 vCPUs (AMD EPYC 9755).", "the RPA on PBEsol's orbitals, in our DFT code, 3 runs (3 to 112 atoms): 14 to 49 s each on one H100.", "the RPA on PBEsol's orbitals, in our DFT code (2 atoms): 10 s on one H200."]}